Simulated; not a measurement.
{"formula": "YMg7Zn5", "space_group": "Imm2", "property": "electric field gradients and quadrupole couplings", "method": {"name": "r²SCAN", "program": "dft", "known_error": "In our tests on 74 crystals, 83 quadrupole couplings of various elements lay typically 10% from the measured ones, and within 25% four times in five, though small ones can be far off."}, "caution": "Some of these results are doubtful; see the notes after them.", "values": {"sites": null}, "structure": {"cell": {"a": 5.395, "b": 9.5, "c": 9.617}, "sites": [["Y", "2a", 0, 0, 0], ["Mg", "2a", 0, 0, 0.3405], ["Mg", "2a", 0, 0, 0.647], ["Mg", "2b", 0, 0.5, 0.2733], ["Mg", "4d", 0, 0.2949, 0.4966], ["Mg", "4d", 0, 0.3472, 0.9903], ["Zn", "2b", 0, 0.5, 0.709], ["Zn", "8e", 0.2502, 0.2439, 0.2439]], "relaxed_in": "r²SCAN", "starting_structure": "a calculated one from the Alexandria database"}, "ground_state": {"method": "r²SCAN", "program": "dft", "energy_above_hull_meV_per_atom": 11, "magnetic_order": "none"}, "notes_on_the_results": {"notes": ["The gradients are for atoms at rest. Vzz is the tensor's principal value of largest size, in 10²¹ V/m², and η its asymmetry. C_Q is the size of eQVzz/h, for ⁶⁷Zn, which has spin 5/2 and Q = +122 mb (Stone, IAEA, INDC(NDS)-0833, 2021). A site's number counts its element's sites in the structure's order. None is given as a value, since a gradient at Zn didn't settle.", "At Zn1, Vzz = +2.07 along c and η = 0.46, so ⁶⁷Zn has C_Q = 6.10 MHz and its highest NQR line at 1.76 MHz.", "The gradient at Zn2 didn't settle, since its Vzz of about +1.11 changes by 0.35 on a coarser mesh of k-points.", "Vzz at other sites: Y −1.97, Mg1 +0.34, Mg2 +0.25, Mg3 +0.55, Mg4 +0.74, Mg5 −0.45.", "At another element's site that isn't called unsure, a coarser mesh of k-points may change the gradient by up to a quarter, or by 0.04 × 10²¹ V/m² where it is small."]}, "run_times": {"this_property": ["r²SCAN single point with electric field gradients, 2 runs (13 atoms): 15 s (360 k-points) and 27 s (768 k-points) on 16 vCPUs (AMD EPYC)."]}}